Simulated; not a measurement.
{"formula": "Ag2W2O7", "space_group": "P-1", "property": "band gap", "method": {"name": "HSE06, without phonons or spin–orbit coupling, but for the values that name the coupling", "program": "dft", "known_error": "In our tests on 25 oxides of early transition metals to which it gave 2 to 4 eV, HSE06 missed the measured gap, mostly an edge of absorption, by 0.4 eV on average, and was usually too wide."}, "notes": ["HSE06's band edges were sought on its k-mesh, at points where the ground state's bands lie at or near their edges, and where its own levels pointed to a narrower gap. So a place that symmetry doesn't fix is usually taken from those bands, and is only rough.", "The change that spin–orbit coupling makes to the gap is from HSE06 made self-consistent with it.", "Coordinates of k are in the reciprocal axes of the conventional cell."], "structure": {"cell": {"a": 6.014, "b": 7.084, "c": 7.605, "alpha": 72.56, "beta": 85.53, "gamma": 76.52}, "sites": [["Ag", "2i", 0.2215, 0.2131, 0.2452], ["Ag", "2i", 0.2236, 0.835, 0.539], ["W", "2i", 0.2253, 0.7906, 0.046], ["W", "2i", 0.2322, 0.2465, 0.7239], ["O", "2i", 0.0733, 0.7865, 0.2953], ["O", "2i", 0.1075, 0.1426, 0.0018], ["O", "2i", 0.1655, 0.5053, 0.6983], ["O", "2i", 0.277, 0.5361, 0.0684], ["O", "2i", 0.2986, 0.9017, 0.8046], ["O", "2i", 0.3424, 0.2271, 0.5052], ["O", "2i", 0.482, 0.8159, 0.1535]], "relaxed_in": "r²SCAN", "starting_structure": "a calculated one from the Alexandria database"}, "values": {"band_gap_eV": 2.86, "gap_type": "indirect", "valence_top_at": "near k = (−0.4, 0.07, 0.11)", "conduction_bottom_at": "Γ", "least_direct_gap_eV": 2.94, "least_direct_gap_at": "Γ", "band_gap_with_spin_orbit_eV": 2.83, "least_direct_gap_with_spin_orbit_eV": 2.91}, "ground_state": {"method": "r²SCAN", "program": "dft", "energy_above_hull_meV_per_atom": 0, "band_gap_eV": 1.81, "band_gap_with_spin_orbit_eV": 1.78, "magnetic_order": "none"}, "run_times": {"this_property": ["HSE06 single point with band energies, 2 runs (22 atoms): 10 s (12 k-points, bands at 1 k-point) and 33 s (36 k-points, bands at 7 k-points) on 16 vCPUs (AMD EPYC).", "HSE06+SOC single point with band energies (22 atoms, 12 k-points, bands at 1 k-point): 46 s on 32 vCPUs (AMD EPYC).", "Together these used 36 vCPU-minutes."]}}